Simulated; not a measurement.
{"material": "amorphous La₅₃Hf₄₇ oxide", "nominal_atomic_percent": {"Hf": 17.18, "La": 19.38, "O": 63.44}, "how_its_cells_were_made": "The learned potential PET-MAD-S 1.6 cooled 6 melts of about 101 atoms (starting temperature 4200 to 4500 K) at 92 to 99 K/ps, with its pressure corrected to DFT's, to 45% of their starting temperature, and then to 300 K in a few ps. VASP, in r²SCAN+rVV10 without spin, then relaxed each glass's atoms and volume at 0 K. Springs kept the hot anions from pairing. So fast a quench leaves more disorder than a real glass has, and the composition may really crystallise or unmix.", "cell": "Number 2 of 6. One cell's values scatter about the glass's.", "atoms_in_the_cell": {"Hf": 18, "La": 20, "O": 66}, "structure": {"method": "A learned potential's quench, last relaxed in r²SCAN+rVV10 by our DFT code.", "cubic_cell_side_angstrom": 11.752, "positions_angstrom": {"Hf": [[6.56, 1.11, 11.02], [2.5, 7.96, 1.36], [8.25, 8.7, 4.11], [2.73, 11.04, 2.7], [6.12, 11.32, 4.38], [5.06, 1.69, 2.03], [11.18, 5.88, 8.34], [8.97, 6.45, 1.97], [0.89, 0.01, 9.1], [2.02, 3.5, 6.87], [1.53, 7.16, 6.24], [5.66, 7.36, 9.33], [8.04, 6.19, 6.97], [9.31, 11.48, 9.8], [9.48, 11.68, 3.9], [11.11, 1.38, 6.81], [5.46, 4.43, 7.73], [1.14, 1.79, 4.21]], "La": [[10.44, 8.97, 7.01], [3.94, 10.17, 11.05], [3.49, 1.99, 9.81], [11.59, 8.27, 11.05], [8.65, 6.0, 10.47], [1.78, 3.27, 1.14], [8.18, 2.67, 8.62], [6.67, 10.26, 7.64], [11.69, 0.07, 0.67], [2.98, 4.98, 3.79], [7.58, 9.43, 0.65], [2.65, 10.49, 6.46], [5.41, 6.31, 1.22], [10.97, 5.04, 4.56], [2.57, 6.02, 9.81], [11.69, 3.12, 10.02], [0.04, 8.88, 3.58], [8.99, 2.93, 1.29], [7.67, 2.75, 5.1], [5.15, 7.39, 5.54]], "O": [[2.8, 11.28, 8.92], [11.42, 6.03, 10.38], [2.49, 9.13, 3.14], [0.48, 8.09, 1.43], [3.7, 3.41, 7.97], [4.83, 6.24, 3.56], [5.96, 1.59, 3.84], [6.24, 5.37, 6.15], [9.0, 10.09, 8.41], [10.82, 10.94, 2.58], [1.3, 1.16, 10.72], [2.07, 11.65, 4.52], [8.51, 7.67, 5.78], [9.52, 7.49, 0.4], [7.8, 5.19, 0.8], [0.93, 4.55, 8.27], [7.4, 7.61, 2.49], [11.17, 0.76, 4.87], [11.46, 10.55, 10.15], [1.65, 1.12, 2.28], [1.15, 6.63, 4.28], [9.89, 7.45, 3.47], [9.26, 1.93, 6.71], [2.21, 8.08, 11.08], [2.55, 5.32, 6.14], [6.2, 10.9, 11.4], [6.76, 2.03, 1.11], [3.95, 3.29, 2.16], [9.77, 9.85, 4.91], [2.06, 10.52, 0.87], [5.0, 11.11, 6.02], [8.58, 1.67, 10.89], [5.02, 9.22, 9.18], [2.24, 3.82, 10.68], [9.89, 4.29, 9.03], [2.68, 2.64, 5.14], [0.88, 3.61, 3.26], [7.05, 7.67, 10.78], [8.97, 4.74, 5.97], [7.39, 0.24, 9.18], [9.41, 6.97, 8.37], [6.67, 7.8, 7.59], [7.88, 10.5, 3.0], [7.78, 0.15, 5.28], [10.58, 1.14, 8.97], [4.44, 1.1, 0.07], [2.82, 6.02, 1.51], [4.47, 8.51, 0.98], [9.03, 1.77, 3.25], [11.23, 2.52, 0.53], [3.23, 8.27, 6.35], [9.69, 4.73, 2.68], [0.9, 7.38, 8.32], [6.49, 2.84, 7.06], [4.66, 6.26, 10.77], [4.42, 6.18, 8.15], [4.66, 11.44, 2.69], [6.46, 9.26, 4.88], [0.18, 3.01, 5.86], [0.17, 11.24, 7.26], [11.26, 6.49, 6.4], [7.05, 5.23, 8.75], [0.75, 8.99, 5.83], [5.84, 2.51, 9.8], [1.2, 1.86, 8.02], [9.31, 10.71, 11.61]]}}, "density": {"method": "The volume that VASP's r²SCAN+rVV10 gave after the learned potential's quench.", "known_error": "It was 4% from the measured density (root mean square) in 45 oxide glasses and dense films.", "g_per_cm3": 7.21}, "thermal_conductivity": {"method": "Calculated by the harmonic theory of Allen and Feldman, in r²SCAN+rVV10 without spin, by our plane-wave PAW DFT code. That relaxed the cell's atoms again at its volume, to 0.003 eV/Å, and found its force constants by perturbation theory, at 500 eV and Γ. They were interpolated to 4×4×4 wavevectors, with the long-ranged forces of the Born charges. A mode's diffusivity sums its couplings to the others by the heat flux, and we gave that sum's delta function a Gaussian's standard deviation of 0.87 meV, which is four spacings of the lower half of the modes. The modes have Bose–Einstein statistics, and the structure is frozen at every temperature. Anharmonicity, the long free paths of sound waves, any electrons' heat and a film's interfaces are left out.", "known_error": "It usually reads low, and it failed its check on films. For about 55 bulk oxide glasses at room temperature, it gave a median 0.8 of the measured value, and 0.65 to 1.1 for eight in ten. About a quarter of those were measured as diffusivities, which we multiplied by our own heat capacities. For 19 oxide and nitride films the median was 0.8 too, but that range was 0.5 to 1.6, and it predicted the changes between one laboratory's films no better than assuming none. In–Zn and In–Ga–Zn oxides read 0.45 to 0.75, and no oxide of Hf or Zr could be checked. Other temperatures are nearly unchecked, and the cold values can be much lower still, as Si₃N₄'s was at 100 K.", "cautions": ["Some of these results are doubtful; see the notes after them."], "at_300_k_w_per_m_k": 0.668, "along_x_y_and_z_at_300_k_w_per_m_k": [0.652, 0.634, 0.719], "by_temperature_w_per_m_k": {"100 K": 0.373, "150 K": 0.49, "200 K": 0.573, "250 K": 0.63, "300 K": 0.668, "400 K": 0.715, "500 K": 0.74, "600 K": 0.754}, "notes_on_the_results": {"cautions": ["In this cell, some interpolated modes away from Γ are imaginary, and are left out."]}}, "dielectric_response": {"method": "Perturbation theory in r²SCAN+rVV10 by our DFT code, on a shifted 2×2×2 mesh, with the ions' part from the harmonic modes at Γ. One soft mode can dominate that part in a cell.", "known_error": "These weren't themselves checked against measurements. In 356 oxide cells both constants were a median 2% above those of a method in VASP, whose static constant erred by about 25% against measured oxides. That one was 1.6 to 1.8 times too high for five of nine films with much La or Zr, and only 0.4 to 0.6 of the four highest measured constants, those of Nb₂O₅, SrTa₂O₆, LaLuO₃ and a bismuth borate.", "electronic_dielectric_constant": 4.03, "static_dielectric_constant": 19.2, "mean_born_charges_e": {"Hf": 4.57, "La": 4.15, "O": -2.5}}, "run_times": ["r²SCAN+rVV10 relaxation, perturbation theory with a field and Allen–Feldman sums in our DFT code (104 atoms): 1,062 s on 16 vCPUs (AMD EPYC)."]}